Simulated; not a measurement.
{"reaction": "AlH2(NH2) → AlH + NH3", "what": "Reductive elimination of H–NH2 from amidodihydridoaluminium, in the gas", "ligands": {"NH2": "amido"}, "about": "Each species is calculated as one uncharged molecule in vacuum, in its lowest form found, whatever its form in a real solid, liquid or vapour. Molecules are chosen to fill series, and some have never been made.", "series": ["Reductive elimination of H–NH2 from MH2(NH2), in the gas", "Reductive elimination of H–X from AlH2X, in the gas"], "method": {"program": "The DFT code, in Gaussian basis sets, with all electrons and scalar relativity (X2C).", "structures": "Shapes, conformers and spins were searched with the learned potential OrbMol-v2. The lowest few of each spin were then relaxed in PBE0-D3(BJ), which also gave the harmonic vibrations. That used x2c-TZVPPall on C and H, and the energies' basis on other atoms.", "energies": "Single points on those structures, each with a search for lower electronic states, in x2c-TZVPPall (quadruple zeta from K on) with added diffuse functions, and with no counterpoise correction. Open shells are unrestricted, and so is a singlet where that lowers it. Each species has the spin that is lowest in ωB97M-V, which is the main method. ωB97M(2) is a double hybrid.", "CCSD(T)": "On restricted Hartree–Fock orbitals, in x2c-TZVPPall, plus MP2's change on going to x2c-QZVPPall with added diffuse functions. Hf to Hg instead have cc-pwCVTZ-PP and cc-pwCVQZ-PP, with core potentials. The valence is correlated, with any shells just under it, and the rest is frozen. It isn't extrapolated to a complete basis.", "thermal_terms": "An ideal gas at 1 bar, of rigid rotors with PBE0-D3(BJ)'s unscaled harmonic vibrations. The entropy of modes under about 100 cm⁻¹ is damped by Grimme's formula. Only one conformer counts, so entropies and free energies of floppy molecules are rough. All the methods share these terms, and the spin–orbit shift.", "charges_and_bond_orders": "Intrinsic charges and spin populations come from the DFT code's own form of intrinsic atomic orbitals, and bond orders are Wiberg–Mayer indices in similar orbitals.", "spin_orbit_coupling": "Only degenerate radicals' first-order lowering is counted, from their PBE0 orbitals, or for a free atom from the DFT code's built-in PBE atom."}, "check_against_measurements": "This reaction counts as unchecked, as the check had too few cases like it. On 16 measured enthalpies of reductive elimination (of H2, CH4, SiH4 or a halogen, mostly from groups 13 and 14), ωB97M-V is off by a mean of 11 kJ/mol (3.7%), and passes the marks that were set beforehand.", "check_of_the_search": "Of 139 random reactions that were searched again, with 2.5 times the effort and other random starts, 0 of 263 species and 2 of 32 saddles came out over 4 kJ/mol lower. The largest fall in a barrier was 41 kJ/mol (13%). The reaction enthalpies moved by a mean of 0.1 kJ/mol (0.04%). That leaves out 1 whose repeat hadn't ended.", "doubts": ["Some of these results are doubtful; see the notes after them."], "products_less_reactants": {"enthalpy_at_298_K_kJ_per_mol": {"ωB97M-V": 209.9, "PBE0-D3(BJ)": 213.7, "r²SCAN-D4": 235.3, "ωB97M(2)": 211.6, "CCSD(T)": 211.2}, "agreement": "The 5 values agree on its sign. They span 25 kJ/mol, or 12% of ωB97M-V's.", "its_parts_kJ_per_mol": {"ωB97M-V electronic energy": 205.8, "spin–orbit shift": 0.0, "PBE0-D3(BJ) zero-point energy": -1.5, "heating to 298 K": 5.6}, "PBE0-D3(BJ)_entropy_at_298_K_J_per_mol_K": 129, "ωB97M-V_Gibbs_energy_at_1_bar_kJ_per_mol": {"298 K": 172, "500 K": 146, "700 K": 121}, "D3(BJ)_dispersion's_part_of_PBE0's_value_kJ_per_mol": 3.0}, "barrier": {"path": "One step, in the reactant's spin, in which a hydrogen moves from the centre to the ligand, which leaves. No other mechanism was searched, and one may be faster.", "search": "It's the lowest found in 16 tries with the learned potential OrbMol-v2, refined in PBE0-D3(BJ). It was followed downhill to both sides in PBE0-D3(BJ) too.", "check_against_measurements": "This reaction counts as unchecked, as the check had too few cases like it. A check on 9 measured activation energies (of β-hydride elimination from alkyls of B, Al and Ga, and of the decay of SiH4, Si2H6 and GeH4) missed its marks, as only 5 gave a saddle in PBE0. With ωB97M-V added for such saddles, 9 of the same cases give one, and ωB97M-V is off by a mean of 10 kJ/mol (6.3%), and most on Si2H6, whose saddle lies under its products. Its changes between like molecules are 83% off, and too few are clear for a verdict.", "from_the_separate_reactants_to_the_saddle_without_tunnelling": {"enthalpy_at_298_K_kJ_per_mol": {"ωB97M-V": 301.4, "PBE0-D3(BJ)": 283.2, "r²SCAN-D4": 281.0, "ωB97M(2)": 306.4, "CCSD(T)": 295.2}, "agreement": "The 5 values agree on its sign. They span 25 kJ/mol, or 8% of ωB97M-V's.", "its_parts_kJ_per_mol": {"ωB97M-V electronic energy": 309.0, "spin–orbit shift": 0.0, "PBE0-D3(BJ) zero-point energy": -7.0, "heating to 298 K": -0.5}, "PBE0-D3(BJ)_entropy_at_298_K_J_per_mol_K": 10, "ωB97M-V_Gibbs_energy_at_1_bar_kJ_per_mol": {"298 K": 298, "500 K": 297, "700 K": 296}, "D3(BJ)_dispersion's_part_of_PBE0's_value_kJ_per_mol": -0.2}, "saddle_in_PBE0-D3(BJ)": {"imaginary_wavenumber_cm⁻¹": 1474, "breaking": [{"bond": "Al–H", "length_Å": 1.704, "order": 0.62}, {"bond": "Al–N", "length_Å": 1.904, "order": 0.88}], "forming": [{"bond": "N–H", "length_Å": 1.447, "order": 0.35}], "moving_hydrogen's_intrinsic_charge_e": 0.07, "centre's_intrinsic_charge_e": 0.43, "atoms_Å": "Al 0.000 0.000 0.000; H -0.696 1.122 -0.922; H 0.436 0.014 1.648; N -1.005 -0.111 1.613; H -1.720 0.495 2.018; H -0.967 -0.973 2.142"}}, "rates": {"method": "Transition-state theory for this one path, with no tunnelling or recrossing. It's capped where the step or its reverse would outrun the collisions of hard spheres 5 Å across. It's the forward rate alone, in the high-pressure limit, so a small molecule at a reactor's pressure can be far slower, and a surface far faster. The rates aren't checked against measurements, and an error of 10 kJ/mol changes one 8-fold at 300 °C. The methods share their entropies, whose error can be tenfold too, and isn't in the spread.", "200 °C": {"log10_of_the_rate_per_s": {"ωB97M-V": -19.8, "PBE0-D3(BJ)": -17.8, "r²SCAN-D4": -17.5, "ωB97M(2)": -20.3, "CCSD(T)": -19.1}, "spread_across_methods_in_powers_of_ten": 2.8, "in_ωB97M-V": {"set_by": "the saddle", "ΔH_kJ_per_mol": 300, "log10_of_the_prefactor_of_exp(−ΔH/RT)_per_s": 13.4}}, "300 °C": {"log10_of_the_rate_per_s": {"ωB97M-V": -13.9, "PBE0-D3(BJ)": -12.3, "r²SCAN-D4": -12.1, "ωB97M(2)": -14.4, "CCSD(T)": -13.4}, "spread_across_methods_in_powers_of_ten": 2.3, "in_ωB97M-V": {"set_by": "the saddle", "ΔH_kJ_per_mol": 300, "log10_of_the_prefactor_of_exp(−ΔH/RT)_per_s": 13.4}}, "400 °C": {"log10_of_the_rate_per_s": {"ωB97M-V": -9.8, "PBE0-D3(BJ)": -8.4, "r²SCAN-D4": -8.2, "ωB97M(2)": -10.2, "CCSD(T)": -9.3}, "spread_across_methods_in_powers_of_ten": 2.0, "in_ωB97M-V": {"set_by": "the saddle", "ΔH_kJ_per_mol": 299, "log10_of_the_prefactor_of_exp(−ΔH/RT)_per_s": 13.4}}}, "species": [{"species": "AlH2(NH2)", "name": "amidodihydridoaluminium", "formula": "H4AlN", "spin": "singlet", "starts_relaxed": {"by the learned potential": 24, "by DFT, until clearly higher": 3}, "in_PBE0-D3(BJ)": {"bonds_to_the_centre": [{"ligand": "H", "count": 2, "distances_Å": {"Al–H": 1.582}, "bond_order": 0.92, "relaxed_force_constant_N_per_m": 214, "ligand's_intrinsic_charge_e": -0.24}, {"ligand": "NH2", "count": 1, "distances_Å": {"Al–N": 1.766}, "bond_order": 1.02, "relaxed_force_constant_N_per_m": 396, "ligand's_intrinsic_charge_e": -0.39}], "angles_degrees": {"H–Al–H": [124], "H–Al–N": [118]}, "centre's_charge_e": {"intrinsic": 0.87, "Bader": 2.29}, "dipole_moment_D": 1.14, "highest_filled_level_eV": -7.62, "orbital_gap_eV": 6.84, "zero_point_energy_kJ_per_mol": 101.8, "entropy_at_298_K_J_per_mol_K": 252, "strongest_harmonic_infrared_bands_[cm⁻¹,km/mol]": [[441, 203], [605, 149], [734, 121], [830, 194], [1934, 347]], "atoms_Å": "Al 0.000 0.000 0.000; H -0.380 0.913 -1.234; H 1.346 -0.821 0.121; N -1.155 -0.109 1.331; H -2.043 0.364 1.366; H -1.025 -0.657 2.165"}}, {"species": "AlH", "name": "aluminium monohydride", "formula": "HAl", "spin": "singlet", "spins_tried": ["singlet", "triplet"], "starts_relaxed": {"by the learned potential": 14, "by DFT, until clearly higher": 2}, "in_PBE0-D3(BJ)": {"bonds_to_the_centre": [{"ligand": "H", "count": 1, "distances_Å": {"Al–H": 1.665}, "bond_order": 0.94, "relaxed_force_constant_N_per_m": 153, "ligand's_intrinsic_charge_e": -0.26}], "centre's_charge_e": {"intrinsic": 0.26, "Bader": 0.78}, "dipole_moment_D": 0.12, "highest_filled_level_eV": -5.83, "orbital_gap_eV": 4.01, "zero_point_energy_kJ_per_mol": 9.8, "entropy_at_298_K_J_per_mol_K": 188, "strongest_harmonic_infrared_bands_[cm⁻¹,km/mol]": [[1635, 704]], "atoms_Å": "Al 0.000 0.000 0.000; H -1.273 0.524 0.938"}}, {"species": "NH3", "name": "ammonia", "formula": "H3N", "smiles": "N", "spin": "singlet"}], "notes_on_the_results": {"doubts": ["The DFT code warned of the saddle in ωB97M-V (changed spin), so that method's value is less sure.", "The DFT code warned of the saddle in ωB97M(2) (changed spin), so that method's value is less sure.", "The DFT code warned of the saddle in r²SCAN-D4 (changed spin, unstable start), so that method's value is less sure."]}, "run_times": ["search over shapes, conformers and spins, with the learned potential OrbMol-v2, 3 runs (2 to 6 atoms): 11 to 30 s each on 4 vCPUs (AMD EPYC, Intel Xeon).", "PBE0-D3(BJ) relaxations and vibrations, in the DFT code, 3 runs (2 to 6 atoms): 7 to 60 s each on 4 vCPUs (AMD EPYC).", "single points in four functionals, with PBE0's charges and bond orders, in the DFT code, 4 runs (2 to 6 atoms): 15 to 39 s each on 4 vCPUs (AMD EPYC).", "CCSD(T) in a triple-zeta basis, and MP2 in a quadruple-zeta one, in the DFT code, 4 runs (2 to 6 atoms): 3 to 13 s each on 4 vCPUs (AMD EPYC).", "search for the saddle point, with the learned potential OrbMol-v2 (6 atoms): 72 s on 4 vCPUs (AMD EPYC).", "PBE0-D3(BJ) saddle search and vibrations, in the DFT code (6 atoms): 78 s on 4 vCPUs (AMD EPYC)."]}